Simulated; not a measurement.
{"formula": "Ti4Pt5Zn", "space_group": "P4/mmm", "property": "plasma frequency and Fermi velocity", "method": {"name": "r²SCAN", "program": "The DFT code and BoltzTraP2 26.3.1", "known_error": "In our tests on 28 metals, its plasma frequencies missed the measured ones by 13% in the median and were mostly too high, most of all in the magnets Fe and FeSn, at 1.7 and 2.6 times the measured."}, "notes": ["BoltzTraP2 interpolated the bands from 3267 irreducible k-points. The sums over the Fermi surface are at 300 K, without spin–orbit coupling. The plasma frequency is Drude's, unscreened. All electrons are taken to have one mean free path λ, which isn't calculated. Correlations that make electrons heavier are left out.", "These are the figures of the magnetic order that is given, and can change much with that order.", "The remaining notes are on the crystal's structure and ground state.", "r²SCAN can give a metal moments that are too large, or that the real one lacks, and can choose the wrong order."], "caution": "The crystal's structure or ground state is in some doubt; see the notes after the results.", "values": {"plasma_frequency_eV": 4.5, "rms_fermi_velocity_1e5_m_per_s": 5.1, "resistivity_times_mean_free_path_1e-16_ohm_m2": 13.1, "lowest_plasma_frequency_eV": 3.67, "highest_plasma_frequency_eV": 4.86, "resistivity_times_mean_free_path_along_best_axis_1e-16_ohm_m2": 11.1, "resistivity_times_mean_free_path_along_worst_axis_1e-16_ohm_m2": 20.3}, "structure": {"cell": {"a": 2.825, "c": 18.946}, "sites": [["Ti", "2g", 0, 0, 0.1022], ["Ti", "2g", 0, 0, 0.3061], ["Pt", "1c", 0.5, 0.5, 0], ["Pt", "2h", 0.5, 0.5, 0.2038], ["Pt", "2h", 0.5, 0.5, 0.4049], ["Zn", "1b", 0, 0, 0.5]], "relaxed_in": "r²SCAN", "starting_structure": "a calculated one from the Alexandria database"}, "ground_state": {"method": "r²SCAN", "program": "dft", "energy_above_hull_meV_per_atom": 27, "magnetic_order": "antiferromagnetic", "kind_of_order_is_decided_in_this_method": false}, "notes_on_the_results": {"notes": ["The plasma frequency is 4.86 eV in the ab plane and 3.67 along c, with a root mean square of 4.50. On their own k-mesh, these sums have 0.45 states per eV and atom at the Fermi level.", "The resistivity times λ is 11.1 × 10⁻¹⁶ Ω m² in the ab plane and 20.3 along c, with a harmonic mean of 13.1.", "The remaining notes are on the crystal's structure and ground state.", "The magnetic order is undecided, since the lowest states are too close to rank with confidence."]}, "run_times": {"this_property": ["r²SCAN single point with band energies, 33 runs (20 atoms, 338 k-points, spin-polarised): from 52 s (bands at 105 k-points) to 2.2 min (bands at 272 k-points) on 16 vCPUs, summing to 51 min.", "BoltzTraP2, band interpolation and Boltzmann transport, 5 runs (20 atoms): from 10 s (54 bands, 45 irreducible k-points) to 39 s (54 bands, 1,332 irreducible k-points) on 4 vCPUs (AMD EPYC), summing to 1.7 min.", "BoltzTraP2, band interpolation and Boltzmann transport (20 atoms, 54 bands, 3,267 irreducible k-points): 2.0 min on 32 vCPUs (AMD EPYC).", "Together these used 15 vCPU-hours."]}}